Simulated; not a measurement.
{"formula": "Sr2HfO4", "space_group": "I4/mmm", "property": "point defect", "of": {"defect": "Cl on O's site", "site": ["O", "4e", 0, 0, 0.1643]}, "method": {"name": "HSE06 supercell at one k-point, with the atoms held where r²SCAN left them after a search in PBEsol, and corrected for its size", "program": "VASP 6.6.1, with our DFT code for the band gap and the permittivities, and pydefect 0.10.1 for the correction"}, "notes": ["Charges from +1 to −1 were calculated, in a supercell of 63 atoms whose images lie 10.8 Å apart. There, at one mean-value k-point, away from Γ, VASP relaxed nine defect structures with PBEsol, and then, with r²SCAN, the best at each charge that the defect held. A relaxation stops, often at its first step in the second functional, once it is predicted to gain under 4 meV more in the first or 8 meV in the second, and that gain is counted. One that runs out of steps may have up to 50 meV left. The size correction (after Kumagai and Oba) uses a static permittivity of 16 to 92 by axis. Of two sites it is on the one that is lowest at a charge of +1, by 1.48 eV in PBEsol. Its other charges were started only there, and on another site its levels may differ.", "Only the nearest neighbours are listed, so longer bonds may be left out.", "The remaining notes are on the crystal's structure and ground state.", "The gap in r²SCAN is typically 20 to 30% too narrow, by our tests."], "caution": "Some of these results are doubtful; see the notes after them.", "structure": {"cell": {"a": 4.09, "c": 12.745}, "sites": [["Sr", "4e", 0, 0, 0.3526], ["Hf", "2a", 0, 0, 0], ["O", "4c", 0, 0.5, 0], ["O", "4e", 0, 0, 0.1643]], "relaxed_in": "r²SCAN", "starting_structure": "a calculated one from the Materials Project"}, "values": {"host_band_gap_eV": 5.27, "stable_charges": [1, 0], "transition_levels": [{"charges": "+1/0", "above_valence_band_eV": 5.27, "below_conduction_band_eV": 0.0, "kind": "shallow donor"}]}, "ground_state": {"method": "r²SCAN", "program": "our DFT code", "energy_above_hull_meV_per_atom": 25, "magnetic_order": "none"}, "notes_on_the_results": {"notes": ["The perfect crystal gains by a distortion that a defect or a carrier set off in another calculation, so it is probably unstable at 0 K, and these numbers are for the undistorted form.", "VASP then ran HSE06 on two of the defect's structures and on the perfect cell, with the atoms held. Those are the states that were stable in r²SCAN or might become so, and the hybrid hasn't tested any other charge. The valence-band top is the perfect cell's highest level, moved by r²SCAN's step from its k-point to the true top, and the gap of 5.3 eV is HSE06's by our DFT code. These values leave out spin–orbit coupling, which hardly changes the ground state's gap.", "As the Fermi level rises through the gap, the defect's charge goes from +1 to 0. (+1/0) is shallow: no deeper state of its electron was found, and a hydrogen-like model with a calculated band mass of 0.52 free-electron masses binds it by under 0.01 eV. No negative state was found to be stable in the gap.", "Counting from the valence-band top, the study from r²SCAN's energies, in the same gap, has (+1/0) shallow, under 0.01 eV from the conduction-band bottom by a hydrogen-like model.", "At a charge of +1, it has 1 Hf at 2.58 Å, 5 Sr at 2.62 to 3.04 Å and 4 O at 3.03 to 3.09 Å, where O had 1 Hf at 2.09 Å, 5 Sr at 2.40 to 2.90 Å and 4 O at 2.93 Å.", "In HSE06 some of the charge is in a band at a charge of 0, so that state is left out.", "At a charge of −1 the extra electrons spread widely from each of the search's usual starting structures that settled in PBEsol, whose conduction band lies too low. So three distorted starting structures were relaxed again at a k-point where that band lies 0.14 eV higher. None gave a settled structure with those electrons localised in the gap. A DX centre isn't ruled out.", "These further numbers aren't settled. A state at a charge of 0 isn't counted, since some of the charge is in a band. If it is counted, then by HSE06's own states, at +1 and 0, (+1/0) lies 0.18 eV inside the conduction band. The energy of so spread an electron depends on the cell. At its one k-point, the perfect crystal's lowest empty level lies 0.53 eV above the conduction-band bottom, and the electron gains up to 0.14 eV by exchange with itself.", "A shallow level's depth isn't the hybrid's own, since the model takes its mass and permittivity from the study in r²SCAN. HSE06 often makes so wide a gap too narrow, by a few tenths of an eV or, in the widest, by over 2 eV, so levels may lie further from one edge or both than is given, and one just inside the true gap may be missed.", "The remaining notes are on the crystal's structure and ground state.", "Another structure of this formula, one from the Materials Project in space group P4_2/ncm, lies 13 meV per atom below the crystal."], "on_the_method": {"known_error": "Twenty donors' levels were 0.13 eV from measured ones on average, but the eight deeper than 0.1 eV were 0.3 off and the worst 1.2."}}, "run_times": {"this_property": ["Our DFT code, r²SCAN single point (7 atoms, 100 k-points): 8 s on 4 vCPUs (AMD EPYC).", "Our DFT code, HSE06 single point with band energies (7 atoms, 75 k-points, bands at 3 k-points): 24 s on 16 vCPUs (AMD EPYC).", "Our DFT code, r²SCAN single point with band energies (7 atoms, 243 k-points, bands at 4 k-points): 8 s on 4 vCPUs (AMD EPYC).", "Our DFT code, r²SCAN DFPT Γ-point phonons, permittivity and Born charges with their ground state (7 atoms, 100 k-points, further k-points of its own for the field's response): 38 s on 4 vCPUs (AMD EPYC).", "pydefect, finite-size charge corrections, 11 runs: 2 to 3 s each on 4 vCPUs (AMD EPYC), summing to 28 s.", "Its runs, timed or not, include those on the perfect crystal, and the semilocal search for the defect's structures."]}}